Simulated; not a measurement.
{"material": "Hf₅Ga₃ on Si(110)", "family": "metallic compounds on silicon and germanium", "design": {"semiconductor": "Si", "face": "(110)", "contact": "Hf5Ga3"}, "name": "Hf₅Ga₃ on Si(110)", "semiconductor": "Si", "semiconductor_face": "(110)", "contact": "Hf5Ga3", "contact_structure": "relaxed from COD 1523286", "contact_space_group": "P6_3/mcm", "spin": "none, so any magnetic order is left out", "terminating_element": null, "segregated_element": null, "method": "Periodic cells of alternating semiconductor and contact, each with two interfaces and its own orientation of the contact, which takes the strain. The learned potential PET-MAD chose each cell's endings and arrangement. Our DFT code then relaxed all but the semiconductor's middle in r²SCAN (PAW, 480 eV). A barrier joins r²SCAN's Fermi level to the bulk's HSE06 band edges through the electrostatic potential in that middle, with spin–orbit coupling in the valence edge. It and the interface energy are means of the cell's two interfaces. The interface energy is against the bulk semiconductor and the strained contact, whose strain energy is the learned potential's, at the chemical potentials given, which are in the middle of any range that is left free, and against the pure element for any added atoms. That with no reservoir has each cell at the potentials that favour it least, of those that the two crystals allow. A relaxation has settled once its forces are under 0.12 eV/Å and the next step promises under 0.03 eV, or once they are under 0.35 eV/Å and two steps have gained under 0.03 eV.", "check_against_measurements": {"summary": "This method failed its comparison with measurements on such contacts. Against published barriers of 12 compound contacts on Si and Ge, half of them sputtered nitrides and most with one reading, it was 0.30 eV off (root mean square). The difference between two contacts was 0.36 eV off, which is worse than the 0.26 eV of predicting none, and had the right sign in only 7 of 18 pairs that differ by 0.2 eV or more. Three of the nitrides, including the worst miss, had an amorphous layer at the interface, which the calculation lacks, but it fails without them too. SiGe and interface energies are unchecked. So these values are this method's, and aren't known to be a real contact's.", "properties": {}}, "notes": ["every interface is clean and at 0 K; the search lets the outer 3 to 4 Å of each crystal mix, which for a reactive metal can take up most or all of the contact, as that may be only 11 Å thick", "the search is short and can miss the lowest arrangement, and the barriers have no image lowering or band bending", "the k-mesh is shifted to leave out the zone's centre, so states at a band's very edge aren't sampled; a negative barrier means that the Fermi level lies in the band, and its size is rough", "VASP supplied the band edges' small steps from the k-mesh to the true extrema, and the spin–orbit shift"], "caution": "Some of these results are doubtful; see the notes after them.", "electron_barrier_eV": 0.61, "hole_barrier_eV": 0.51, "hse06_band_gap_eV": 1.12, "interface_energy_J_per_m2": -0.28, "interface_energy_with_no_reservoir_J_per_m2": 0.4, "values_are": "means over the cells", "cells_without_a_result": 0, "barrier_standard_error_eV": 0.26, "barrier_standard_error_is": "from the difference between a cell's two interfaces", "chemical_potentials_against_the_elements_eV": {"Si": 0.0, "Hf": -0.41, "Ga": -0.68}, "cells": [{"contact_face": "(10-10)", "contact_strains_percent": [-3.4, -4.2], "area_angstrom2": 41.8, "formula": "Ga8Hf22Si56", "electron_barrier_eV": 0.61, "hole_barrier_eV": 0.51, "interface_energy_J_per_m2": -0.28, "rough_electron_barriers_at_the_semiconductors_upper_and_lower_faces_from_the_field_in_its_middle_eV": [0.88, 0.35], "k_mesh": [6, 4, 1], "largest_force_eV_per_angstrom": 0.097, "relaxation_settled": true, "thickest_mixed_layer_angstrom": 2.9, "contact_atoms": 30, "contact_atoms_over_3.6_angstrom_from_the_semiconductors": 12, "structure_from_the_learned_potential": {"lattice_angstrom": [[0.0, 5.44, 0.0], [-7.693, 0.0, 0.0], [0.234, -2.069, 39.189]], "species": ["Hf", "Ga", "Ga", "Hf", "Hf", "Hf", "Si", "Hf", "Si", "Si", "Si", "Si", "Hf", "Hf", "Si", "Si", "Si", "Si", "Si", "Si", "Si", "Si", "Si", "Si", "Si", "Si", "Si", "Si", "Si", "Si", "Si", "Si", "Si", "Si", "Si", "Si", "Si", "Si", "Si", "Si", "Si", "Si", "Si", "Si", "Si", "Si", "Si", "Si", "Si", "Si", "Si", "Si", "Si", "Si", "Si", "Si", "Si", "Si", "Si", "Si", "Hf", "Si", "Hf", "Si", "Si", "Si", "Hf", "Hf", "Si", "Hf", "Ga", "Hf", "Ga", "Hf", "Hf", "Hf", "Hf", "Hf", "Ga", "Ga", "Ga", "Ga", "Hf", "Hf", "Hf", "Hf"], "cartesian_positions_angstrom": [[-5.682, 0.266, -17.014], [-2.813, 0.269, -16.998], [-4.296, 3.049, -16.987], [-1.422, 3.048, -16.976], [-0.711, 0.339, -15.254], [-6.29, 3.042, -15.105], [-3.298, 1.823, -14.999], [-3.54, 4.491, -14.473], [-5.923, 0.36, -14.347], [-1.113, 3.073, -14.292], [-1.887, 0.337, -12.823], [-5.869, 4.142, -12.582], [-4.412, 1.69, -12.431], [-7.319, 1.673, -12.322], [-3.593, 4.27, -11.668], [-0.361, 4.315, -11.486], [-2.011, 2.421, -11.451], [-5.772, 1.422, -9.854], [-3.845, 0.035, -9.642], [-7.667, 0.02, -9.503], [-1.903, 1.33, -9.406], [-5.754, 2.681, -7.807], [-3.878, 4.084, -7.719], [-7.646, 4.059, -7.636], [-1.927, 2.783, -7.614], [-5.758, 1.379, -5.809], [-1.923, 1.352, -5.75], [-3.859, -0.002, -5.78], [0.021, 0.011, -5.751], [-3.846, 4.08, -3.846], [0.0, 4.08, -3.846], [-1.923, 2.72, -3.846], [-5.77, 2.72, -3.846], [-1.923, 1.36, -1.923], [-5.77, 1.36, -1.923], [0.0, 0.0, -1.923], [-3.846, 0.0, -1.923], [0.0, 4.08, 0.0], [-3.846, 4.08, 0.0], [-5.77, 2.72, 0.0], [-1.923, 2.72, 0.0], [-5.77, 1.36, 1.923], [-1.923, 1.36, 1.923], [-3.846, 0.0, 1.923], [0.0, 0.0, 1.923], [-3.846, 4.08, 3.846], [0.0, 4.08, 3.846], [-1.923, 2.72, 3.846], [-5.77, 2.72, 3.846], [-1.918, 1.39, 5.824], [-5.783, 1.352, 5.775], [-0.012, -0.015, 5.801], [-3.839, 0.054, 5.679], [-7.688, 3.959, 7.678], [-3.87, 4.077, 7.508], [-1.978, 2.676, 7.836], [-5.729, 2.633, 7.754], [-7.512, -0.302, 9.725], [-4.004, 0.182, 9.254], [-2.059, -0.31, 10.674], [-3.172, 2.484, 10.362], [-5.325, -0.999, 10.76], [-6.085, 1.896, 10.39], [-0.79, 1.741, 11.238], [-1.941, 3.609, 12.534], [-4.766, 0.858, 12.428], [-7.264, -0.468, 12.619], [-4.477, -1.856, 13.236], [-6.908, 2.196, 13.216], [-2.32, 0.911, 13.333], [-6.413, -1.705, 15.155], [-1.593, 3.686, 15.148], [-0.25, 0.916, 15.138], [-5.047, 0.918, 15.114], [-4.297, -1.778, 16.849], [-2.343, 0.969, 16.856], [-7.167, -0.403, 17.484], [-7.172, 2.313, 17.448], [-4.802, 0.955, 17.899], [-1.84, -1.753, 17.906], [-5.691, -1.773, 19.422], [-0.947, 0.971, 19.438], [-3.324, 2.316, 19.85], [-3.322, -0.402, 19.864], [-6.178, 0.94, 20.495], [-0.456, -1.749, 20.49]]}, "structure_relaxed_in_r2scan": {"lattice_angstrom": [[0.0, 5.44, 0.0], [-7.693, 0.0, 0.0], [0.215, -2.075, 39.219]], "species": ["Hf", "Ga", "Ga", "Hf", "Hf", "Hf", "Si", "Hf", "Si", "Si", "Si", "Si", "Hf", "Hf", "Si", "Si", "Si", "Si", "Si", "Si", "Si", "Si", "Si", "Si", "Si", "Si", "Si", "Si", "Si", "Si", "Si", "Si", "Si", "Si", "Si", "Si", "Si", "Si", "Si", "Si", "Si", "Si", "Si", "Si", "Si", "Si", "Si", "Si", "Si", "Si", "Si", "Si", "Si", "Si", "Si", "Si", "Si", "Si", "Si", "Si", "Hf", "Si", "Hf", "Si", "Si", "Si", "Hf", "Hf", "Si", "Hf", "Ga", "Hf", "Ga", "Hf", "Hf", "Hf", "Hf", "Hf", "Ga", "Ga", "Ga", "Ga", "Hf", "Hf", "Hf", "Hf"], "cartesian_positions_angstrom": [[-5.65, 0.28, -17.05], [-2.817, 0.257, -17.027], [-4.331, 3.058, -17.012], [-1.468, 3.046, -17.034], [-0.72, 0.322, -15.322], [-6.314, 3.029, -15.135], [-3.353, 1.801, -15.036], [-3.552, 4.491, -14.503], [-5.954, 0.342, -14.399], [-1.142, 3.046, -14.359], [-1.885, 0.362, -12.876], [-5.857, 4.176, -12.602], [-4.437, 1.685, -12.469], [-7.33, 1.67, -12.343], [-3.586, 4.27, -11.68], [-0.359, 4.301, -11.484], [-2.022, 2.433, -11.511], [-5.766, 1.4, -9.86], [-3.833, 0.022, -9.625], [-7.664, -0.005, -9.494], [-1.894, 1.352, -9.448], [-5.753, 2.666, -7.809], [-3.874, 4.072, -7.709], [-7.643, 4.056, -7.623], [-1.92, 2.776, -7.622], [-5.757, 1.38, -5.806], [-1.924, 1.35, -5.755], [-3.858, -0.002, -5.782], [0.025, 0.012, -5.746], [-3.846, 4.08, -3.846], [0.0, 4.08, -3.846], [-1.923, 2.72, -3.846], [-5.77, 2.72, -3.846], [-1.923, 1.36, -1.923], [-5.77, 1.36, -1.923], [0.0, 0.0, -1.923], [-3.846, 0.0, -1.923], [0.0, 4.08, 0.0], [-3.846, 4.08, 0.0], [-5.77, 2.72, 0.0], [-1.923, 2.72, 0.0], [-5.77, 1.36, 1.923], [-1.923, 1.36, 1.923], [-3.846, 0.0, 1.923], [0.0, 0.0, 1.923], [-3.846, 4.08, 3.846], [0.0, 4.08, 3.846], [-1.923, 2.72, 3.846], [-5.77, 2.72, 3.846], [-1.898, 1.394, 5.828], [-5.762, 1.361, 5.785], [0.01, -0.01, 5.801], [-3.818, 0.059, 5.674], [-7.662, 3.98, 7.686], [-3.812, 4.082, 7.507], [-1.932, 2.669, 7.844], [-5.685, 2.651, 7.758], [-7.462, -0.28, 9.726], [-3.863, 0.14, 9.304], [-2.0, -0.28, 10.771], [-3.238, 2.592, 10.322], [-5.325, -0.943, 10.772], [-6.131, 1.97, 10.382], [-0.814, 1.872, 11.246], [-1.99, 3.574, 12.582], [-4.821, 0.877, 12.442], [-7.31, -0.491, 12.566], [-4.51, -1.851, 13.245], [-6.913, 2.173, 13.198], [-2.363, 0.885, 13.377], [-6.457, -1.678, 15.138], [-1.592, 3.677, 15.171], [-0.276, 0.877, 15.136], [-5.124, 0.924, 15.122], [-4.334, -1.768, 16.834], [-2.366, 0.961, 16.844], [-7.194, -0.407, 17.503], [-7.204, 2.311, 17.439], [-4.824, 0.958, 17.883], [-1.882, -1.767, 17.906], [-5.726, -1.783, 19.424], [-0.978, 0.963, 19.436], [-3.353, 2.307, 19.855], [-3.364, -0.407, 19.854], [-6.213, 0.953, 20.491], [-0.486, -1.746, 20.489]]}}], "notes_on_the_results": {"notes": ["at hole barriers under 0.25 eV the Fermi level is inside r²SCAN's own valence band, whose holes may hold the barrier up", "in its cell the two crystals have mixed, so the interface isn't abrupt: the barrier there is that of the mixed layer found, and not of the contact's own crystal and face, and the interface energy includes the heat of that reaction, as far as this thin cell and short search let it go", "the search could add or remove atoms at the chemical potentials given, as if from a reservoir, and the interface energy includes what that gained; had the two crystals been their only source, with pure elements left over, the same cells would give 0.40 J/m², or less if those elements reacted in turn"]}, "run_times": ["structure search with the learned potential PET-MAD (86 atoms): 549 s on 16 vCPUs (AMD EPYC).", "r²SCAN relaxation in our DFT code (86 atoms): 181 s on 16 vCPUs (AMD EPYC).", "r²SCAN single point in our DFT code (86 atoms): 282 s on 16 vCPUs (AMD EPYC)."]}